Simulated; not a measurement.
{"formula": "BaAl11", "space_group": "I4_1/amd", "property": "relaxed structure and formation energy", "method": {"name": "r²SCAN", "program": "dft", "known_error": "On alloys and other crystals with few anions or none in our tests, it missed measured formation enthalpies by 0.05 eV per atom and volumes by 1.5% on average. Its competing phases and elements may have used any of our builds. Put on one zero, their energies agreed within 0.13 meV per atom in nine of ten, but about one magnetic run in fifty ended in another state."}, "notes": ["A learned potential took the relaxation's first steps, and DFT finished it. No distortion of lower symmetry was looked for, except any that an order of spins or orbitals brings, so the crystal may be unstable against one.", "The hull is built from a list of measured and predicted phases of these elements, in the same method. Most of those were relaxed by a learned potential and then loosely by DFT, which in a few left the potential's cell as it was.", "The states at the Fermi level are averaged over about 0.1 eV.", "A label such as Al1 counts that element's sites, in the structure's order.", "The formation energy is relative to bcc Ba and fcc Al.", "Our list of phases has no other structure of this formula, so none was compared."], "structure": {"origin_choice": 2, "cell": {"a": 11.186, "c": 7.249}, "sites": [["Ba", "4a", 0, 0.75, 0.125], ["Al", "4b", 0, 0.25, 0.375], ["Al", "8d", 0, 0, 0.5], ["Al", "32i", 0.1248, 0.0436, 0.1838]], "relaxed_in": "r²SCAN", "before_relaxation": {"source": "a calculated one from the Alexandria database", "space_group": "I4_1/amd", "origin_choice": 2, "cell": {"a": 11.309, "c": 7.282}, "sites": [["Ba", "4a", 0, 0.75, 0.125], ["Al", "4b", 0, 0.25, 0.375], ["Al", "8d", 0, 0, 0.5], ["Al", "32i", 0.1242, 0.0433, 0.1833]]}}, "values": {"formation_energy_eV_per_atom": -0.07, "energy_above_hull_meV_per_atom": 47, "cohesive_energy_eV_per_atom": 3.53, "band_gap_eV": 0.0, "states_at_fermi_level_per_eV_per_atom": 0.44, "unenhanced_sommerfeld_coefficient_mJ_per_K2_per_mol_of_atoms": 1.03, "density_g_per_cm3": 3.18, "volume_Å3_per_atom": 18.9, "magnetic_order": "none", "dimensions_of_bonding": 3, "is_polar": false, "nearest_neighbours_Å": {"Al–Al": 2.73, "Ba–Al": 3.51}, "neighbours": {"Ba": "22 Al at 3.51 to 3.90 Å", "Al1": "12 Al (4 at 2.94 and 8 at 3.03 Å) and 2 Ba at 3.62 Å", "Al2": "10 Al (4 at 2.73, 4 at 2.74 and 2 at 2.94 Å) and 2 Ba at 3.90 Å", "Al3": "10 Al at 2.73 to 3.06 Å and 2 Ba at 3.51 and 3.59 Å"}, "lowest_mixture_of_other_formulas": [{"formula": "Al", "share_of_atoms": 0.583}, {"formula": "BaAl4", "space_group": "I4/mmm", "share_of_atoms": 0.417, "formation_energy_eV_per_atom": -0.28, "structure_is_from": "the Materials Project"}], "energy_above_that_mixture_meV_per_atom": 47}, "notes_on_the_results": {"notes": ["The relaxed crystal is itself among the listed phases, one from Alexandria.", "No moments survive from a start with parallel spins."]}, "run_times": {"relaxation_and_ground_state": ["The learned potential PET-MAD, first guess at the structure, which DFT may not use (24 atoms): 13 s on 4 vCPUs (AMD EPYC).", "r²SCAN single point, 2 runs (24 atoms): 11 s (96 k-points, light settings) and 19 s (24 k-points, spin-polarised) on 4 vCPUs (AMD EPYC).", "r²SCAN single point, 2 runs (24 atoms): 8 s (256 k-points) and 8 s (96 k-points, spin-polarised, light settings) on 16 vCPUs (AMD EPYC).", "r²SCAN relaxation, 2 runs (24 atoms, 4 steps): 8 s (96 k-points) and 13 s (256 k-points) on 16 vCPUs (AMD EPYC).", "r²SCAN single point with band energies (24 atoms, 96 k-points, bands at 72 k-points): 14 s on 16 vCPUs (AMD EPYC).", "Together these used 16 vCPU-minutes."]}}